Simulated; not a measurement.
{"material": "amorphous La₄₆Ti₂₈Ge₂₆ oxide", "family": "optical oxide films and glasses", "design": {"base": "La", "second": "Ge", "second_percent": 26, "third": "Ti", "third_percent": 28, "fourth": null, "fourth_percent": 0}, "nominal_atomic_percent": {"Ge": 9.39, "La": 16.61, "O": 63.9, "Ti": 10.11}, "method": "One cell of this glass, which learned potentials quenched from the melt and DFT then relaxed. One cell's values scatter about the glass's. Springs kept the hot anions from pairing. So fast a quench leaves more disorder than a real glass has, and the composition may really crystallise or unmix. VASP then calculated the cells in r²SCAN+rVV10 at one k-point, without spin. A cell counts as relaxed if no force is over 0.15 eV/Å. A learned potential proposes how the ions follow a strain or a field, and directions in which it slides are pinned. That can leave one cell's modulus a fifth too high. The moduli are Voigt's averages, an upper bound. Neighbours are counted within 1.32 times the cation's usual distance to its three nearest anions, and their means are over the cations. The mean bond length averages each kind of bond's median. The formation energy is from the elements' crystals and molecules, whose runs had their own cutoff and k-meshes, with no correction. The electrons' responses are plain r²SCAN's. The spectrum is of independent electrons on a finer mesh, with the empty bands raised by HSE06's shift. Tauc's line is fitted where α is 30,000 to 200,000 per cm, and no gap is given where it ends well below the cells' lowest transitions. The index is at 633 nm, from ε∞ in a finite field, with that spectrum's dispersion.", "check_against_measurements": {"summary": "Against measurements on dense films and bulk glasses of oxides and oxynitrides, this method's mean error, and its root-mean-square error in a change, were: density 1% low and 5% (45 cases); Young's modulus 18% low and 21% (29 cases); index 1% high and 3% (34 cases); dielectric constant κ 3% low and 37% (76 cases); Tauc gap 13% low and 23% (31 cases, and 1 with no value). Over amorphous materials of all sorts, they were 1% high and 2% for 50 bond lengths, and 1% high and 13% for 53 coordination numbers. No formation energy or thermal conductivity was compared.", "properties": {"density": {"bar": "met", "least_change_taken_as_resolved": "12%"}, "Young's modulus": {"bar": "missed, with an error in a change of 21% (23% among films), against a bar of 11% and 64% for predicting no change", "least_change_taken_as_resolved": "26%"}, "refractive index": {"bar": "missed, with an error in a change of 4.1% among films, against a bar of 3.5% and 19% for predicting no change", "least_change_taken_as_resolved": "7%"}, "dielectric constant κ": {"bar": "missed, with an error in a change of 37% (45% among films), against a bar of 15% and 90% for predicting no change", "least_change_taken_as_resolved": "57%"}, "Tauc gap": {"bar": "missed, with an error in a change of 23%, against a bar of 9% and 39% for predicting no change", "least_change_taken_as_resolved": "26%"}, "mean bond length": {"bar": "missed, with an error in a change of 2.7% among films, against a bar of 2% and 22% for predicting no change", "least_change_taken_as_resolved": "4%"}, "mean coordination number": {"bar": "missed, with an error in a change of 13% (15% among films), against a bar of 10% and 69% for predicting no change", "least_change_taken_as_resolved": "17%"}}}, "known_limit": "In the comparison with measurements, five of nine films with much La or Zr had a calculated κ of 1.6 to 1.8 times the measured one, though two of LaLuO₃ had a third too little. So a rise in κ that comes from adding either may not be real.", "atoms_in_the_cell": {"Ge": 9, "La": 16, "O": 62, "Ti": 10}, "density_g_per_cm3": 5.27, "youngs_modulus_gpa": 91.913, "mean_coordination": 6.029, "mean_bond_length_angstrom": 2.22, "formation_energy_ev_per_atom": -3.17, "static_dielectric_constant": 18.502, "refractive_index": 2.033, "tauc_gap_ev": 4.821, "bulk_modulus_gpa": 94.103, "shear_modulus_gpa": 34.368, "electronic_dielectric_constant": 3.994, "hse06_gap_between_levels_at_gamma_ev": 4.757, "failures": [], "structure_from_the_learned_potential": {"cubic_cell_side_angstrom": 11.138, "positions_angstrom": {"Ge": [[6.865, 5.341, 4.415], [10.238, 0.963, 9.462], [11.096, 5.73, 1.29], [2.268, 4.518, 3.071], [1.186, 5.655, 9.604], [10.054, 7.823, 6.565], [6.855, 1.025, 0.848], [2.125, 8.947, 9.74], [8.937, 10.088, 1.8]], "La": [[10.058, 8.454, 9.634], [7.523, 0.738, 7.842], [5.713, 2.119, 4.395], [10.203, 5.324, 4.437], [4.408, 10.251, 2.22], [8.375, 4.634, 7.902], [2.003, 1.431, 4.141], [1.185, 3.082, 7.441], [0.673, 8.763, 3.84], [2.753, 3.137, 0.052], [9.966, 2.519, 1.479], [3.75, 10.044, 6.309], [7.221, 5.335, 1.285], [4.38, 11.065, 9.763], [7.288, 8.507, 4.608], [4.535, 6.458, 9.871]], "O": [[0.188, 6.796, 2.623], [6.015, 9.359, 9.147], [6.228, 6.358, 7.778], [10.094, 3.689, 6.423], [6.313, 1.303, 10.3], [4.152, 0.253, 4.328], [0.296, 1.625, 5.709], [9.2, 10.693, 9.318], [2.811, 8.111, 5.081], [9.439, 0.247, 6.205], [9.628, 7.942, 4.829], [2.662, 10.018, 8.432], [1.153, 4.428, 1.578], [2.062, 10.202, 2.478], [7.692, 2.066, 5.833], [10.633, 10.133, 2.141], [7.476, 2.821, 0.777], [5.81, 8.997, 6.461], [3.272, 3.132, 2.746], [8.283, 8.556, 6.933], [0.869, 1.477, 2.102], [8.564, 0.535, 1.064], [9.157, 2.243, 8.908], [2.618, 5.598, 10.622], [7.829, 7.779, 9.507], [11.089, 1.18, 10.962], [3.152, 6.035, 2.898], [0.869, 9.69, 10.751], [1.339, 10.471, 5.44], [7.577, 4.751, 10.125], [5.598, 6.404, 5.069], [1.165, 4.145, 4.352], [6.408, 2.998, 8.38], [8.62, 8.839, 0.593], [0.514, 7.062, 5.834], [9.596, 4.904, 1.685], [0.837, 3.873, 9.776], [2.881, 0.543, 0.435], [3.216, 5.629, 5.659], [1.417, 5.412, 7.817], [9.582, 2.817, 3.805], [10.999, 6.291, 10.774], [3.652, 7.264, 7.642], [7.698, 6.469, 3.308], [7.838, 10.058, 3.121], [6.37, 4.124, 3.291], [10.84, 9.238, 7.32], [4.955, 8.327, 3.417], [5.775, 1.14, 2.216], [3.196, 2.343, 6.31], [0.402, 0.837, 8.23], [5.06, 4.129, 10.979], [9.816, 6.6, 7.814], [3.476, 2.159, 9.102], [5.434, 3.888, 6.057], [6.059, 7.335, 0.418], [5.144, 0.779, 7.451], [1.284, 7.541, 9.047], [8.089, 5.226, 5.617], [6.19, 10.314, 0.531], [4.114, 4.54, 8.178], [3.587, 8.685, 10.654]], "Ti": [[6.481, 3.291, 10.218], [4.811, 5.422, 6.787], [0.016, 11.013, 6.653], [3.984, 7.031, 4.199], [4.489, 2.599, 7.616], [9.535, 2.179, 5.483], [6.901, 8.73, 10.83], [2.189, 6.724, 6.713], [1.211, 11.098, 1.074], [6.766, 8.167, 7.853]]}}, "structure_relaxed_by_dft": {"cubic_cell_side_angstrom": 11.106, "positions_angstrom": {"Ge": [[6.749, 5.193, 4.62], [10.192, 0.984, 9.422], [11.076, 5.721, 1.276], [2.257, 4.488, 3.109], [1.163, 5.625, 9.52], [10.049, 7.785, 6.555], [6.82, 1.033, 0.842], [2.128, 8.889, 9.708], [8.905, 10.081, 1.836]], "La": [[10.038, 8.435, 9.604], [7.475, 0.703, 7.817], [5.594, 2.155, 4.366], [10.071, 5.317, 4.373], [4.401, 10.239, 2.209], [8.403, 4.64, 7.934], [1.972, 1.371, 4.079], [1.193, 3.088, 7.311], [0.669, 8.732, 3.823], [2.655, 3.081, 0.047], [9.933, 2.508, 1.472], [3.754, 10.006, 6.273], [7.18, 5.295, 1.386], [4.372, 10.985, 9.742], [7.288, 8.393, 4.594], [4.569, 6.379, 9.895]], "O": [[0.172, 6.805, 2.598], [6.068, 9.378, 9.151], [6.206, 6.397, 7.806], [10.021, 3.633, 6.398], [6.276, 1.295, 10.254], [4.122, 0.231, 4.321], [0.287, 1.604, 5.654], [9.171, 10.665, 9.278], [2.799, 8.075, 5.068], [9.403, 0.236, 6.204], [9.629, 7.953, 4.802], [2.66, 9.961, 8.399], [1.16, 4.412, 1.588], [2.048, 10.228, 2.489], [7.621, 2.016, 5.785], [10.603, 10.182, 2.18], [7.433, 2.832, 0.751], [5.862, 9.047, 6.461], [3.294, 3.107, 2.833], [8.312, 8.505, 6.927], [0.927, 1.548, 2.017], [8.529, 0.551, 1.075], [9.079, 2.261, 8.922], [2.607, 5.528, 10.529], [7.826, 7.748, 9.507], [11.06, 1.167, 10.919], [3.139, 6.003, 2.875], [0.878, 9.639, 10.732], [1.352, 10.427, 5.43], [7.427, 4.799, 10.098], [5.571, 6.522, 5.059], [1.12, 4.146, 4.373], [6.347, 2.962, 8.33], [8.621, 8.82, 0.623], [0.501, 7.009, 5.796], [9.57, 4.887, 1.67], [0.77, 3.849, 9.684], [2.873, 0.521, 0.406], [3.217, 5.592, 5.61], [1.446, 5.379, 7.735], [9.518, 2.795, 3.773], [10.973, 6.272, 10.724], [3.692, 7.174, 7.584], [7.678, 6.319, 3.417], [7.791, 10.024, 3.145], [6.361, 4.09, 3.295], [10.842, 9.208, 7.305], [4.93, 8.321, 3.344], [5.733, 1.17, 2.206], [3.33, 2.402, 6.218], [0.393, 0.874, 8.193], [4.954, 4.049, 10.946], [9.846, 6.571, 7.844], [3.367, 2.119, 9.039], [5.69, 4.16, 5.865], [6.059, 7.306, 0.454], [5.097, 0.718, 7.483], [1.298, 7.495, 8.988], [8.112, 5.36, 5.717], [6.183, 10.292, 0.55], [4.172, 4.486, 8.072], [3.599, 8.621, 10.618]], "Ti": [[6.416, 3.292, 10.186], [4.796, 5.545, 6.786], [0.024, 10.979, 6.638], [3.983, 7.03, 4.143], [4.461, 2.533, 7.668], [9.464, 2.142, 5.451], [6.911, 8.698, 10.836], [2.185, 6.698, 6.623], [1.206, 11.071, 1.05], [6.784, 8.183, 7.855]]}}, "run_times": ["melt and quench on the learned potential PET-MAD-S 1.6 (with VASP's single points, to correct its pressure), 6 runs (97 atoms): 8,256 to 12,865 s each on 4 vCPUs (AMD EPYC).", "r²SCAN+rVV10 relaxation in VASP, 6 runs (97 atoms): 1,019 to 5,499 s each on 16 vCPUs (AMD EPYC, Intel Xeon).", "r²SCAN response to a field in VASP, 4 runs (97 atoms): 1,835 to 3,409 s each on 16 vCPUs (AMD EPYC, Intel Xeon).", "r²SCAN+rVV10 force constants in VASP, 4 runs (97 atoms): 1,465 to 4,775 s each on 16 vCPUs (AMD EPYC).", "r²SCAN+rVV10 elastic constants in VASP, 6 runs (97 atoms): 2,685 to 7,006 s each on 16 vCPUs (AMD EPYC, Intel Xeon).", "HSE06 levels in VASP, 4 runs (97 atoms): 316 to 751 s each on 16 vCPUs (AMD EPYC, Intel Xeon).", "r²SCAN optical spectrum in VASP, 4 runs (97 atoms): 945 to 2,281 s each on 16 vCPUs (AMD EPYC)."]}